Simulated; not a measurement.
{"formula": "TiIr2Ga2", "space_group": "Pmmn", "property": "orbital make-up of the electronic states", "method": {"name": "r²SCAN, with Löwdin's projections of the states", "program": "our DFT code", "known_error": "In our tests on 61 crystals, our DFT code and VASP agreed within 0.05 eV on a centre and 1 point on a share nine times in ten, but another choice of orbitals often changes a share by 10 to 60% of itself, and typically moves a centre by 0.1 eV, or by 0.3 for an early metal's d and 0.7 for a metal's p."}, "notes": ["Our DFT code projects the states on free atoms' orbitals, made orthogonal by Löwdin's method, and our own script averages over energy, so counts and shares are approximate.", "A shell's centre is the mean energy of the middle 80% of its filled states, over all its element's atoms, and its marks are the means around their 10% and 90% points. Its count includes its share of the bonds, so a formally empty shell has one too.", "Energies are from the Fermi level, and states are counted down to −12 eV, or −17 for Ti 3d, Ga 4s and Ga 4p. A shell may have gaps between its marks, so its centre is a mean and needn't be a level. Weight in a distant band can pull a mark far out, and the centre too.", "Densities of states are of both spins, and are converged to about 5%, except beside narrow peaks and in dips. Those at the Fermi level are averaged over about 0.1 eV, so beside a steep edge they take in its tail.", "The rest of the states lies in shells that aren't named, such as most elements' outer s, or in no orbital, as between the atoms. Most metals' empty p shells aren't projected on, so their neighbours' counts and shares take in part of that weight.", "These states are calculated without spin–orbit coupling, which would split Ir 5d."], "structure": {"origin_choice": 2, "cell": {"a": 4.083, "b": 4.204, "c": 9.335}, "sites": [["Ti", "2a", 0.25, 0.25, 0.1792], ["Ir", "2b", 0.25, 0.75, 0.3356], ["Ir", "2b", 0.25, 0.75, 0.9957], ["Ga", "2a", 0.25, 0.25, 0.4958], ["Ga", "2a", 0.25, 0.25, 0.8242]], "relaxed_in": "r²SCAN", "starting_structure": "a calculated one from the Alexandria database"}, "values": {"filled_shells": {"Ti 3d": {"electrons_per_atom": 2.7, "centre_eV": -2.67, "lower_mark_eV": -5.6, "upper_mark_eV": -0.4}, "Ir 5d": {"electrons_per_atom": 8.0, "centre_eV": -3.25, "lower_mark_eV": -5.4, "upper_mark_eV": -1.6}, "Ga 4s": {"electrons_per_atom": 1.2, "centre_eV": -7.07, "lower_mark_eV": -9.4, "upper_mark_eV": -2.2}, "Ga 4p": {"electrons_per_atom": 2.2, "centre_eV": -3.77, "lower_mark_eV": -7.4, "upper_mark_eV": -0.6}}, "states_at_the_fermi_level_per_eV_per_atom": 0.42, "mean_states_per_eV_per_atom_in_ranges_from_the_fermi_level": {"−1.5 to 0 eV": 0.43, "−0.3 to 0 eV": 0.48, "0 to 0.3 eV": 0.49, "0 to 1.5 eV": 0.51}, "shares_at_the_fermi_level_percent": {"Ti 3d": 31, "Ir 5d": 29, "Ga 4p": 28, "Ga 4s": 4, "the rest": 8}, "states_at_the_fermi_level_per_eV_per_atom_of_its_element": {"Ti 3d": 0.65, "Ir 5d": 0.31, "Ga 4s": 0.042, "Ga 4p": 0.3}}, "ground_state": {"method": "r²SCAN", "program": "our DFT code", "energy_above_hull_meV_per_atom": 72, "magnetic_order": "none"}, "notes_on_the_results": {"notes": ["Within 1.5 eV of the Fermi level the density of states, per eV and atom and averaged over about 0.1 eV, is highest (1.07) at the upper end of that range. Within 1.5 eV of the Fermi level it is lowest (0.24) at +0.65 eV."]}, "run_times": {"this_property": ["Our DFT code, r²SCAN single point with density of states (10 atoms, 324 k-points, 1,792-point k-mesh for the density of states): 16 s on 16 vCPUs (AMD EPYC)."]}}